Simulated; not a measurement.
{"fragment": "SiH2I", "formula": "SiH2I", "covered_by": "F*, 16 in the cell, or 10.1 a nm²", "face": "MnP-type RhSi(011)", "about": "Part of a network of reactions for the thermal atomic layer deposition of RhSi on itself. The slab was cut from the crystal at rev-vdW-DF2's lattice (a = 5.570, b = 3.107, c = 6.393 Å), and is 7.0 Å thick, with its lowest 50% of atoms held and Si outermost. In rev-vdW-DF2 it had the lowest surface energy of 38 endings of 9 low-index faces that aren't polar, each in its smallest cell, at chemical potentials midway between those of the film's equilibria with its two neighbouring solids. In rev-vdW-DF2's tests of this slab with Cl, CO and an adatom, a finer k-mesh than the energies' moved an energy of adsorption by up to 0.02 eV (1.2%), and more held layers by 0.05 eV (3.8%), where the percentages are of those energies' mean size. The film is taken to be this form of the crystal, though it may grow in another, or be amorphous.", "method": "Plane-wave PAW DFT in our DFT code. rev-vdW-DF2 made the structures and vibrations, from starts that learned potentials proposed, and r²SCAN+rVV10, optB88-vdW and RPBE are single points on those structures. optB88-vdW is close kin to rev-vdW-DF2, so their agreement shows little. RPBE has no dispersion, so it binds large fragments too weakly, to the slab and to each other. A star marks what is adsorbed. Energies are electronic, with no zero-point energy unless they say so. PET-MAD ran with D3 dispersion. The slab is Rh48Si48, with its lowest 48 atoms held, in a cell of 1.58 nm² by 22.5 Å, with a dipole correction. Its k-mesh is 2×2 shifted for structures and 2×2 shifted for energies, which are extrapolated from a Gaussian smearing of 0.2 eV. Each energy had a search for lower electronic states. rev-vdW-DF2's also tested for a magnet, and the other methods have spin only where it found one. In a bond or a structure the slab's atoms are marked (s) and the layer's (l), and z is from the slab's highest atom under the layer alone. Atoms count as bonded within 1.22 times the sum of their covalent radii plus 0.1 Å, and hollows of different stacking aren't told apart. Wavenumbers are with the slab held still, so by the reduced mass the stretch of a bond to one of its atoms is too low, by up to about half where that atom is much the lighter. The layer is held still too, so the stretch of a heavy atom's bond to one of its light atoms can be several times too low. The layer's copies are spectators, and whatever the equation names is added to them. Every structure has that same count, which stay whole on the slab but are arranged anew, and its energy is taken against the layer alone, as its own search arranged it, which needn't be the lowest way. What is added can squeeze the spectators into the rest of a small cell, which can cost more than on a wide face at this coverage. Only a metal atom that is added, bare or in a complex, may bond to spectators, and not if one of its ligands is their like. Any other bond to one counts as another species, and so as another step. Whether such a layer would form, or last at a process's temperature, isn't tested here.", "the_layer_alone_in_rev-vdW-DF2": {"copies_by_their_bonds": {"F to 1 Si": 13, "F to 1 Rh and 1 Si": 3}, "it_rebuilds_the_face": "It moves atoms of the slab by up to about 1.8 Å."}, "known_errors": ["Against 9 binding energies of H, O and small molecules on Ru, Rh and Ir, derived from measurements, the mean absolute error was 0.33 eV (29% of the mean size) in rev-vdW-DF2, 0.49 (43%) in r²SCAN+rVV10, 0.33 (29%) in optB88-vdW and 0.29 (25%) in RPBE. In rev-vdW-DF2, all of them were too strong. RPBE's error is mostly that of NH₃ and two alkanes, which it binds too weakly or not at all. In rev-vdW-DF2, 7 differences between them of over 0.2 eV (0.61 on average) were 25% off, and 100% had the right sign. So rev-vdW-DF2 missed our pass mark (0.2 eV and 25%, with differences under 50% off and 85% right in sign). Trends between faces are barely tested. No measured case had a halogen, a precursor or a large ligand, or was on Mo or a compound.", "That check is of clean faces. Among spectators only two values were checked, water's binding among O on Ru and CO's barrier to burning among O on Rh (with 0.44 of a layer, against the measured 0.5), and the mean absolute error was 0.18 eV (20% of the mean size) in rev-vdW-DF2, 0.33 (37%) in r²SCAN+rVV10, 0.18 (21%) in optB88-vdW and 0.27 (30%) in RPBE. These are too few for a pass.", "A lower arrangement may exist. A fragment that is no step's reactant has seldom had such a start.", "Of 161 random states and tops on covered faces, a search twice as long from another seed found one lower by over 0.1 eV for 29 (18%), by 1.12 eV at most, and only a higher one for 25. It found one for 1 of the 2 that had none.", "In 14 random cases with no spin in the narrower cells, VASP's r²SCAN+rVV10 gave the saddles' heights over their two ends within 0.008 eV of this program's on average (1.0% of their mean size), and 0.04 eV at worst."], "search": "The learned potential PET-MAD relaxed 120 starts, and then 96 changes to the lowest. Some were set aside, as a spectator rose out of contact with the slab (23 starts); one of the slab's atoms left its site (18 starts); it bonded to a spectator (8 starts); it broke up (8 starts). Another learned potential relaxed the lowest again. DFT relaxed 3 of the proposed structures.", "reaction": "SiH4(g) + HI(g) → SiH2I* + 1.5 H2(g)", "its_energy_eV": {"covered": {"rev-vdW-DF2": -1.93, "r²SCAN+rVV10": -2.12, "optB88-vdW": -1.86, "RPBE": -0.87, "range": "1.25 eV, 74% of their mean size (0.26 eV without RPBE)", "signs": "agree"}, "clean": {"rev-vdW-DF2": -2.32, "r²SCAN+rVV10": -2.48, "optB88-vdW": -2.23, "RPBE": -1.46}}, "rise_from_the_clean_face_eV": {"rev-vdW-DF2": 0.38, "r²SCAN+rVV10": 0.37, "optB88-vdW": 0.38, "RPBE": 0.58, "range": "0.21 eV, 49% of their mean size (0.01 eV without RPBE)", "signs": "agree"}, "in_rev-vdW-DF2": {"bonded": "Si to 2 Rh; H to 1 Rh", "bonded_on_the_clean_face": "Si to 2 Rh; H to 1 Rh; I to 1 Si", "bonds_to_the_slab_Å": {"Si1–Rh(s)": [2.3, 2.62], "H3–Rh(s)": [1.68]}, "own_bonds_Å": {"Si1–H2": 1.51, "Si1–H3": 1.75, "Si1–I4": 2.44}, "bader_charge_e": 0.47, "bader_charges_e": {"Si1": 1.75, "H2": -0.6, "H3": -0.33, "I4": -0.34}, "work_function_eV": {"the_layer_alone": 6.87, "with_it": 6.54}, "wavenumbers_cm-1": "23 41 87 169 250 418 470 609 736 973 1576 1980", "to_the_nearest_spectators_Å": ["H2–F(l) 2.75", "H3–F(l) 2.82", "Si1–F(l) 3.33"], "structure_Å": "Si1 0.00 0.00 -0.03; H2 0.65 1.36 0.10; H3 -1.71 0.34 -0.09; I4 -0.21 -0.71 2.29; Rh(s) 0.49 -1.04 -2.02; Rh(s) -1.96 0.28 -1.75; F(l) 2.83 3.03 0.06; F(l) -4.45 0.14 0.56; F(l) -1.76 2.76 0.60"}, "notes_on_the_results": {"doubts": ["SiH2I*, with the layer, moves an atom of the slab by about 2.06 Å, so it doesn't simply lie on the face as that was cut."]}, "run_times": ["a search for a fragment's layers with the learned potential PET-MAD (128 atoms): 7,575 s on 16 vCPUs (AMD EPYC).", "anneals by molecular dynamics, and relaxations with a learned potential, and not DFT (112 atoms): 118 s on one shared H100.", "relaxations with a learned potential, and not DFT, 2 runs (112 to 116 atoms): 3 s each on one shared H100.", "rev-vdW-DF2 relaxation of a slab in our DFT code, 8 runs (112 to 116 atoms): 119 to 319 s each on 16 vCPUs (AMD EPYC).", "rev-vdW-DF2 single point on a slab in our DFT code, with a search for lower electronic states, 5 runs (112 to 116 atoms): 31 to 544 s each on 16 vCPUs (AMD EPYC, Intel Xeon).", "a search for a fragment's poses with the learned potential PET-MAD (100 atoms): 151 s on 16 vCPUs (Intel Xeon).", "a search for a fragment's poses among spectators with the learned potential PET-MAD (116 atoms): 1,259 s on 16 vCPUs (AMD EPYC).", "r²SCAN+rVV10 single point on a slab in our DFT code, with a search for lower electronic states, 3 runs (112 to 116 atoms): 191 to 546 s each on 16 vCPUs (AMD EPYC, Intel Xeon).", "optB88-vdW single point on a slab in our DFT code, with a search for lower electronic states, 3 runs (112 to 116 atoms): 50 to 107 s each on 16 vCPUs (AMD EPYC, Intel Xeon).", "RPBE single point on a slab in our DFT code, with a search for lower electronic states, 3 runs (112 to 116 atoms): 35 to 45 s each on 16 vCPUs (AMD EPYC, Intel Xeon).", "rev-vdW-DF2 force constants of an adsorbate by finite differences in our DFT code (116 atoms): 1,496 s on 16 vCPUs (Intel Xeon)."]}